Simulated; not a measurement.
{"material": "amorphous SiO₂/largely crystalline HfO₂ with an oxide layer of 75% Mg and 25% Ca", "family": "dipole layers between amorphous silica and largely crystalline hafnia", "design": {"dopant": "Mg", "codopant": "Ca", "share": 25}, "added_cations_1e14_per_cm2": {"Ca": 1.81, "Mg": 5.44}, "method": "Learned potentials made this structure. NEP89 quenched the two films, and PET-MAD relaxed them, and then, with every mass set to 25 u, melted the middle of the stack at 5000 K, held it at 3200 K for 4.5 ps, cooled it to 1400 K in 9 ps and then to 100 K, and relaxed it. r²SCAN at 500 eV (PAW, Γ point, dipole correction) then relaxed it for up to 12 steps, towards 0.12 eV/Å. Atoms tagged 0 stayed where the potentials put them, and those tagged 2 moved as one body. The undoped stacks' and crystalline oxides' values were calculated beforehand in the DFT code, with the same PAW files. A threshold shift is the vacuum step of a blank, which is the same stack with a layer of HfO₂, less this stack's.", "check_against_measurements": "This method missed its check: for six elements, differences between mean shifts were 0.32 V off, where 0.25 was allowed and predicting no change gives 0.44. That supports a large change's direction, and not its size. The other quantities are unchecked. No measured shift was compared for Ca.", "limits": "There is no silicon channel, gate metal or fixed charge, and the layer was put at the interface by hand. The potentials have no explicit long-range electrostatics. PET-MAD's energies favour large dipoles more than r²SCAN's do, so it probably exaggerates differences between layers. The slab's free faces can set its gap. The melt's height is fixed by an assumed volume for each oxide, which the added thickness mostly repeats.", "note": "This is one small glass. Its step scatters from glass to glass by 0.6 to 1.2 V, depending on the layer, so only the mean of many is a prediction. A state's shares are as the DFT code divides it among the atoms, and another division would give other shares.", "zero_of_the_shifts": "The blank only adds HfO₂ to HfO₂, which should shift nothing, yet its vacuum step lies 0.26 ± 0.05 V from that of the stack with no layer, for an unknown cause. So the zero of these shifts is unsure by about that much, and those from the blank were mostly more negative than the measured ones.", "threshold_shift_of_all_cells_V": {"mean": -0.391, "standard_error": 0.074, "cells": 128, "mean_from_the_stack_with_no_layer": -0.126}, "r2SCAN": {"vacuum_step_hafnia_less_silica_eV": -0.652, "slab_gap_eV": 3.703, "highest_filled_state_shares": {"O": 0.94, "Si": 0.0, "Hf": 0.01, "Ca": 0.02, "Mg": 0.04}, "lowest_empty_state_shares": {"O": 0.55, "Si": 0.03, "Hf": 0.25, "Ca": 0.06, "Mg": 0.11}, "threshold_shift_V": -0.578, "largest_force_left_eV_per_angstrom": 0.105, "dopants": {"Ca": {"effective_coordination_number": 4.04, "oxygen_bond_angstrom": 2.276, "share_of_its_oxygens_on_Si": 0.14, "share_of_its_oxygens_on_Hf": 0.71}, "Mg": {"effective_coordination_number": 4.18, "oxygen_bond_angstrom": 2.032, "share_of_its_oxygens_on_Si": 0.29, "share_of_its_oxygens_on_Hf": 0.65}}, "Si_O_Si_bridges": 45, "oxygens_on_one_Si": 6, "O_O_bonds": 0}, "structure_from_the_learned_potentials": {"cell_angstrom": [10.5, 10.5, 28.0], "elements": "O Si O O Si Si O O O O O Si O Si O Si O O Si O O O O Si Si O Si O Si O Si O O O Si Si O O Si O O O Si O Si O Si Si Si O O O Si Si O O O Si O O O O O O O Si O O O O O O O O O Hf Hf O O O O O O O O Hf O O O O O O O Hf O O O O O O Hf Hf O O O O Hf O Hf Hf O O O Hf Hf O O O O Hf O O O Hf O Hf O O O Hf Hf Hf O Hf O Hf O Hf Hf Hf Hf O O Hf O O Ca O Mg Mg O Mg Mg Mg O O O Mg O Ca", "tags": "1000001100100110001011011011110010101011100100010011000011100010000010102122111222221221122212122111122111111221111212211121222222222211112211111111111111111111", "positions_angstrom": [[8.423, 9.366, 9.504], [5.124, 1.172, 6.114], [5.323, 3.706, 8.452], [8.865, 1.651, 5.817], [7.66, 2.62, 6.336], [10.136, 1.412, 6.788], [5.551, 1.424, 12.653], [3.52, 0.251, 10.508], [8.237, 4.099, 6.084], [4.528, 6.225, 8.458], [10.173, 9.171, 11.687], [8.641, 9.618, 7.944], [7.549, 8.554, 5.093], [2.906, 0.853, 11.921], [3.402, 4.332, 9.895], [0.167, 6.698, 8.478], [8.772, 8.165, 7.242], [3.753, 8.69, 8.92], [2.818, 9.942, 9.293], [9.89, 0.076, 7.666], [7.038, 4.148, 12.054], [3.174, 2.486, 11.699], [0.75, 8.021, 7.682], [9.73, 7.611, 11.393], [0.378, 10.388, 10.825], [2.434, 0.303, 7.978], [7.3, 8.724, 10.49], [8.097, 7.623, 11.39], [2.298, 3.735, 10.953], [1.917, 4.776, 12.056], [5.025, 7.752, 8.503], [9.002, 6.321, 5.274], [6.153, 1.851, 10.205], [10.246, 2.674, 7.816], [8.431, 3.369, 11.742], [6.013, 2.256, 8.649], [0.554, 8.435, 15.444], [3.163, 4.462, 7.055], [10.217, 2.568, 9.496], [0.653, 5.325, 14.693], [6.782, 9.95, 11.386], [3.552, 1.296, 5.734], [1.809, 5.321, 6.753], [1.375, 9.504, 9.892], [9.44, 5.14, 6.302], [1.423, 5.681, 8.306], [2.34, 0.419, 6.368], [9.987, 5.375, 13.552], [8.935, 7.883, 5.634], [7.305, 10.165, 7.22], [10.044, 1.016, 10.015], [9.59, 4.021, 12.716], [4.047, 4.688, 8.447], [1.264, 8.144, 6.133], [5.156, 1.198, 7.752], [0.493, 4.634, 6.032], [6.156, 7.982, 9.642], [6.675, 1.052, 11.615], [9.037, 3.441, 10.208], [9.471, 5.82, 7.78], [0.996, 1.225, 5.963], [10.416, 8.448, 5.23], [10.362, 6.71, 12.577], [2.024, 6.709, 5.886], [6.22, 2.295, 5.624], [6.49, 9.203, 6.172], [7.465, 2.416, 7.94], [5.609, 8.139, 7.027], [10.277, 7.064, 9.979], [2.268, 9.375, 5.846], [1.141, 3.092, 10.027], [5.518, 10.246, 5.437], [4.371, 5.085, 22.857], [3.401, 7.153, 14.064], [6.856, 10.334, 21.09], [8.331, 3.334, 22.476], [9.32, 6.74, 18.744], [5.432, 8.603, 19.301], [2.7, 6.996, 17.042], [1.606, 3.331, 21.091], [4.373, 8.583, 22.854], [6.853, 3.335, 21.094], [9.578, 3.343, 20.889], [4.374, 1.584, 22.854], [3.208, 0.003, 13.238], [5.741, 5.085, 21.384], [4.331, 10.336, 20.897], [5.6, 3.393, 17.401], [5.981, 1.791, 15.514], [1.606, 6.831, 21.093], [1.931, 1.579, 22.904], [9.626, 1.586, 22.843], [8.334, 1.958, 18.32], [0.492, 5.081, 21.376], [0.141, 6.612, 17.208], [7.185, 8.585, 22.905], [1.93, 5.079, 22.906], [0.238, 1.584, 19.254], [2.903, 8.565, 19.017], [5.526, 1.49, 19.2], [1.709, 1.508, 17.276], [0.495, 8.58, 21.374], [4.327, 6.836, 20.898], [5.384, 5.166, 19.287], [8.192, 8.548, 19.179], [0.634, 3.346, 17.217], [6.593, 1.426, 17.397], [2.942, 4.853, 18.409], [6.807, 8.585, 17.757], [0.496, 1.58, 21.373], [7.186, 1.583, 22.904], [3.01, 1.651, 18.771], [7.9, 10.25, 17.268], [9.412, 10.406, 18.695], [4.266, 3.402, 18.868], [1.931, 8.582, 22.904], [3.143, 2.132, 15.955], [6.855, 6.834, 21.094], [1.608, 10.332, 21.088], [1.577, 5.178, 16.805], [8.326, 4.926, 18.409], [2.755, 10.151, 16.993], [9.624, 5.086, 22.85], [9.69, 3.423, 18.776], [9.626, 8.583, 22.845], [8.332, 6.832, 22.478], [4.326, 3.339, 20.899], [9.578, 6.835, 20.889], [7.184, 5.084, 22.907], [3.076, 3.33, 22.483], [8.332, 10.332, 22.474], [5.743, 1.583, 21.383], [9.582, 10.335, 20.889], [3.078, 10.33, 22.48], [0.173, 8.615, 19.009], [4.739, 3.463, 15.382], [5.956, 5.153, 15.521], [3.98, 6.826, 18.761], [3.078, 6.83, 22.483], [5.744, 8.584, 21.382], [4.024, 10.222, 18.763], [5.352, 7.052, 17.287], [0.227, 5.142, 19.313], [1.358, 8.609, 17.262], [0.258, 0.041, 17.214], [1.262, 0.724, 11.873], [4.326, 0.267, 15.112], [5.39, 10.173, 17.223], [6.809, 5.166, 13.772], [4.276, 6.536, 15.663], [3.155, 4.811, 15.64], [5.138, 3.208, 11.976], [9.539, 7.113, 15.62], [6.626, 5.324, 17.405], [4.64, 4.185, 13.524], [8.057, 7.169, 17.008], [8.618, 5.897, 14.286], [2.819, 5.312, 13.658], [8.117, 1.759, 11.971], [1.81, 8.531, 13.588]]}, "structure_after_r2SCAN": {"cell_angstrom": [10.5, 10.5, 28.0], "elements": "O Si O O Si Si O O O O O Si O Si O Si O O Si O O O O Si Si O Si O Si O Si O O O Si Si O O Si O O O Si O Si O Si Si Si O O O Si Si O O O Si O O O O O O O Si O O O O O O O O O Hf Hf O O O O O O O O Hf O O O O O O O Hf O O O O O O Hf Hf O O O O Hf O Hf Hf O O O Hf Hf O O O O Hf O O O Hf O Hf O O O Hf Hf Hf O Hf O Hf O Hf Hf Hf Hf O O Hf O O Ca O Mg Mg O Mg Mg Mg O O O Mg O Ca", "tags": "1000001100100110001011011011110010101011100100010011000011100010000010102122111222221221122212122111122111111221111212211121222222222211112211111111111111111111", "positions_angstrom": [[8.394, 9.406, 9.502], [5.124, 1.172, 6.114], [5.323, 3.706, 8.452], [8.865, 1.651, 5.817], [7.66, 2.62, 6.336], [10.136, 1.412, 6.788], [5.516, 1.542, 12.622], [3.525, 0.319, 10.458], [8.237, 4.099, 6.084], [4.528, 6.225, 8.458], [10.138, 9.248, 11.643], [8.641, 9.618, 7.944], [7.549, 8.554, 5.093], [2.914, 0.938, 11.859], [3.402, 4.363, 9.888], [0.167, 6.698, 8.478], [8.772, 8.165, 7.242], [3.753, 8.69, 8.92], [2.827, 9.948, 9.286], [9.89, 0.076, 7.666], [7.012, 4.262, 11.946], [3.156, 2.565, 11.675], [0.75, 8.021, 7.682], [9.692, 7.692, 11.349], [0.374, 10.439, 10.784], [2.434, 0.303, 7.978], [7.262, 8.792, 10.495], [8.06, 7.69, 11.392], [2.269, 3.787, 10.92], [1.823, 4.846, 11.97], [5.025, 7.752, 8.503], [9.002, 6.321, 5.274], [6.164, 1.867, 10.192], [10.246, 2.674, 7.816], [8.407, 3.467, 11.726], [6.013, 2.256, 8.649], [0.406, 8.845, 15.218], [3.163, 4.462, 7.055], [10.209, 2.604, 9.489], [0.547, 5.537, 14.632], [6.771, 10.023, 11.399], [3.552, 1.296, 5.734], [1.809, 5.321, 6.753], [1.379, 9.525, 9.89], [9.44, 5.14, 6.302], [1.423, 5.681, 8.306], [2.34, 0.419, 6.368], [9.887, 5.543, 13.512], [8.935, 7.883, 5.634], [7.305, 10.165, 7.22], [10.013, 1.055, 9.998], [9.517, 4.144, 12.734], [4.047, 4.688, 8.447], [1.264, 8.144, 6.133], [5.156, 1.198, 7.752], [0.493, 4.634, 6.032], [6.135, 8.018, 9.653], [6.662, 1.132, 11.627], [9.057, 3.501, 10.205], [9.471, 5.82, 7.78], [0.996, 1.225, 5.963], [10.416, 8.448, 5.23], [10.351, 6.806, 12.507], [2.024, 6.709, 5.886], [6.22, 2.295, 5.624], [6.49, 9.203, 6.172], [7.465, 2.416, 7.94], [5.609, 8.139, 7.027], [10.229, 7.119, 9.945], [2.268, 9.375, 5.846], [1.156, 3.09, 9.981], [5.518, 10.246, 5.437], [4.182, 5.585, 22.647], [3.288, 7.442, 13.781], [6.667, 10.834, 20.88], [8.142, 3.834, 22.266], [9.168, 7.225, 18.536], [5.251, 9.09, 19.089], [2.564, 7.48, 16.796], [1.417, 3.831, 20.881], [4.184, 9.083, 22.644], [6.664, 3.835, 20.884], [9.389, 3.843, 20.679], [4.185, 2.084, 22.644], [3.222, 0.112, 13.172], [5.552, 5.585, 21.174], [4.142, 10.836, 20.687], [5.45, 3.879, 17.218], [5.883, 2.27, 15.34], [1.417, 7.331, 20.883], [1.742, 2.079, 22.694], [9.437, 2.086, 22.633], [8.193, 2.449, 18.118], [0.303, 5.581, 21.166], [-0.0, 7.077, 17.002], [6.996, 9.085, 22.695], [1.741, 5.579, 22.696], [0.077, 2.061, 19.042], [2.726, 9.041, 18.791], [5.36, 1.992, 19.004], [1.552, 1.982, 17.06], [0.306, 9.08, 21.164], [4.138, 7.336, 20.688], [5.226, 5.665, 19.074], [8.015, 9.017, 18.993], [0.514, 3.818, 17.046], [6.454, 1.918, 17.23], [2.794, 5.354, 18.224], [6.659, 9.071, 17.569], [0.307, 2.08, 21.163], [6.997, 2.083, 22.694], [2.85, 2.144, 18.549], [7.75, 10.738, 17.085], [9.262, 10.901, 18.485], [4.098, 3.896, 18.675], [1.742, 9.082, 22.694], [3.01, 2.581, 15.749], [6.666, 7.334, 20.884], [1.419, 10.832, 20.878], [1.444, 5.646, 16.605], [8.182, 5.409, 18.174], [2.604, 10.62, 16.785], [9.435, 5.586, 22.64], [9.546, 3.916, 18.569], [9.437, 9.083, 22.635], [8.143, 7.332, 22.268], [4.137, 3.839, 20.689], [9.39, 7.335, 20.679], [6.995, 5.584, 22.697], [2.887, 3.83, 22.273], [8.143, 10.832, 22.264], [5.554, 2.083, 21.173], [9.393, 10.835, 20.679], [2.889, 10.83, 22.27], [0.001, 9.094, 18.787], [4.619, 3.905, 15.235], [5.832, 5.609, 15.305], [3.828, 7.315, 18.538], [2.889, 7.33, 22.273], [5.555, 9.084, 21.172], [3.849, 10.7, 18.564], [5.206, 7.541, 17.066], [0.061, 5.639, 19.107], [1.194, 9.08, 17.048], [0.106, 0.508, 16.997], [1.267, 0.77, 11.825], [4.231, 0.713, 15.001], [5.243, 10.673, 17.046], [6.708, 5.436, 13.581], [4.156, 6.98, 15.432], [3.067, 5.246, 15.474], [5.131, 3.331, 11.913], [9.367, 7.538, 15.422], [6.474, 5.81, 17.198], [4.597, 4.488, 13.317], [7.912, 7.671, 16.791], [8.516, 6.146, 14.158], [2.781, 5.598, 13.45], [8.094, 1.86, 11.982], [1.707, 8.83, 13.422]]}, "run_times": ["melt and quench of 2 cells with the learned potential PET-MAD, 64 runs (160 atoms): 2,763 to 6,867 s each on 4 vCPUs (AMD EPYC).", "r²SCAN relaxation, 128 runs (160 atoms): 96 to 1,149 s each on 16 vCPUs (AMD EPYC, Intel Xeon).", "HSE06 single point, 4 runs (160 atoms): 396 to 776 s each on 16 vCPUs (AMD EPYC, Intel Xeon)."]}